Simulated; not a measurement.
{"formula": "TaCo4Ir", "space_group": "F-43m", "property": "relaxed structure and formation energy", "method": {"name": "r²SCAN", "program": "dft", "known_error": "On magnetic metals in our tests, it missed measured formation enthalpies by 0.08 eV per atom and volumes by 2% on average. Its competing phases and elements may have used any of our builds. Put on one zero, their energies agreed within 0.13 meV per atom in nine of ten, but about one magnetic run in fifty ended in another state."}, "notes": ["A learned potential took the relaxation's first steps, and DFT finished it. No distortion of lower symmetry was looked for, except any that an order of spins or orbitals brings, so the crystal may be unstable against one.", "The values with spin–orbit coupling rest on a further run, with no atom moved and the spins started along c. All the others leave it out.", "The hull is built from a list of measured and predicted phases of these elements, in the same method. Most of those were relaxed by a learned potential and then loosely by DFT, which in a few left the potential's cell as it was.", "In our tests the cohesive energies of 22 transition metals missed by 0.4 eV per atom on average, and a compound carries its elements' errors in proportion.", "The states at the Fermi level are averaged over about 0.1 eV.", "The formation energy is relative to bcc Ta, ferromagnetic fcc Co (lower in r²SCAN than its usual form) and fcc Ir.", "Our list of phases has no other structure of this formula, so none was compared.", "r²SCAN puts the magnetic metals Cr, Fe and Co too low in energy beside many of their compounds, so one that has been made can seem unstable, most of all where that element is among its competing phases. In our tests, the formation energies of CoSb, Co₂P, Zr₂Co, HfCo₂, FeGe, FeSi and Cr₃Si lay about 0.1 to 0.2 eV per atom above measured ones, but those of Pt's alloys with Cr or Fe (CrPt₃, FePt, FePt₃ and Fe₃Pt) lay about as far below.", "r²SCAN can give a metal moments that are too large, or that the real one lacks, and can choose the wrong order."], "structure": {"cell": {"a": 6.662}, "sites": [["Ta", "4a", 0, 0, 0], ["Co", "16e", 0.6248, 0.6248, 0.6248], ["Ir", "4c", 0.25, 0.25, 0.25]], "relaxed_in": "r²SCAN", "before_relaxation": {"source": "a calculated one from the Alexandria database", "space_group": "F-43m", "cell": {"a": 6.679}, "sites": [["Ta", "4a", 0, 0, 0], ["Co", "16e", 0.6245, 0.6245, 0.6245], ["Ir", "4c", 0.25, 0.25, 0.25]]}}, "values": {"formation_energy_eV_per_atom": -0.201, "energy_above_hull_meV_per_atom": 16, "cohesive_energy_eV_per_atom": 5.87, "band_gap_eV": 0.0, "states_at_fermi_level_per_eV_per_atom": 0.87, "unenhanced_sommerfeld_coefficient_mJ_per_K2_per_mol_of_atoms": 2.04, "density_g_per_cm3": 13.68, "volume_Å3_per_atom": 12.32, "magnetic_order": "ferromagnetic", "kind_of_order_is_decided_in_this_method": true, "net_moment_μB_per_formula_unit": 7.49, "formation_energy_with_spin_orbit_eV_per_atom": -0.204, "band_gap_with_spin_orbit_eV": 0.0, "states_at_fermi_level_with_spin_orbit_per_eV_per_atom": 0.8, "dimensions_of_bonding": 3, "is_polar": false, "nearest_neighbours_Å": {"Co–Co": 2.35, "Co–Ir": 2.76, "Ta–Co": 2.76}, "neighbours": {"Ta": "12 Co at 2.76 Å and 4 Ir at 2.88 Å", "Co": "6 Co (3 at 2.35 and 3 at 2.36 Å), 3 Ir at 2.76 Å and 3 Ta at 2.76 Å [icosahedron]", "Ir": "12 Co at 2.76 Å and 4 Ta at 2.88 Å"}, "lowest_mixture_of_other_formulas": [{"formula": "Co", "share_of_atoms": 0.667}, {"formula": "TaIr", "space_group": "Cmcm", "share_of_atoms": 0.333, "formation_energy_eV_per_atom": -0.652, "structure_is_by_analogy": true}], "energy_above_that_mixture_meV_per_atom": 16}, "notes_on_the_results": {"notes": ["The TaIr in the mixture lies 11 meV per atom below a measured form, which is in space group Pmma (COD 1523600)."]}, "run_times": {"relaxation_and_ground_state": ["The learned potential PET-OMat, first guess at the structure, which DFT may not use (6 atoms): 9 s on 4 vCPUs (AMD EPYC).", "r²SCAN single point (6 atoms, 5×5×5 k-mesh, spin-polarised): 12 s on 4 vCPUs (AMD EPYC).", "r²SCAN relaxation (6 atoms, 8×8×8 k-mesh, spin-polarised, 5 steps): 16 s on 4 vCPUs (AMD EPYC).", "r²SCAN relaxation, 3 runs (spin-polarised): from 16 s (12 atoms, 256 k-points, 6 steps) to 48 s (6 atoms, 8×8×8 k-mesh, 14 steps) on 16 vCPUs (AMD EPYC), summing to 88 s.", "r²SCAN single point, 8 runs: from 6 s (6 atoms, 9×9×9 k-mesh, light settings) to 51 s (12 atoms, 432 k-points, spin-polarised, light settings) on 4 vCPUs (AMD EPYC), summing to 2.8 min.", "r²SCAN single point, 4 runs (12 atoms, spin-polarised): from 12 s (432 k-points, light settings) to 18 s (784 k-points) on 16 vCPUs (AMD EPYC), summing to 61 s.", "r²SCAN single point with band energies (6 atoms, 11×11×11 k-mesh, bands at 108 k-points, spin-polarised): 27 s on 4 vCPUs (AMD EPYC).", "r²SCAN single point with density of states (6 atoms, 6×6×6 k-mesh, 12×12×12 k-mesh for the density of states, spin-polarised): 14 s on 4 vCPUs (AMD EPYC).", "r²SCAN+SOC single point with density of states (6 atoms, 6×6×6 k-mesh, 12×12×12 k-mesh for the density of states): 22 s on 16 vCPUs (AMD EPYC).", "Together these used 62 vCPU-minutes."]}}